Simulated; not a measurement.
{"formula": "HC(NH2)2SnI3", "space_group": "Amm2", "property": "a calculation that gave no result", "of": {"calculation": "a switching path"}, "method": {"name": "a switching path, for the crystal as relaxed in r²SCAN", "program": "The DFT code for the ground state"}, "notes": ["The remaining notes are on the crystal's structure and ground state.", "With spin–orbit coupling a gap in r²SCAN is usually too narrow, so it needn't be nearer the real one than the gap without."], "structure": {"cell": {"a": 6.483, "b": 8.69, "c": 9.141}, "sites": [["Sn", "2a", 0, 0, 0], ["C", "2b", 0.5, 0, 0.475], ["N", "4c", 0.3226, 0, 0.5421], ["H", "2b", 0.5, 0, 0.3562], ["H", "4c", 0.1925, 0, 0.4817], ["H", "4c", 0.3104, 0, 0.6525], ["I", "2b", 0.5, 0, -0.015], ["I", "4d", 0, 0.2431, 0.2781]], "relaxed_in": "r²SCAN", "starting_structure": "a calculated one from the Materials Project"}, "ground_state": {"method": "r²SCAN", "program": "dft", "energy_above_hull_meV_per_atom": 58, "magnetic_order": "none"}, "notes_on_the_results": {"notes": ["The polarisation would be the change from a reference, a non-polar structure halfway to the reversed crystal, and each one that DFT was given couldn't be relaxed, or changed too far as it relaxed.", "The remaining notes are on the crystal's structure and ground state.", "At its size, the gap in r²SCAN is typically 20 to 40% too narrow, by our tests, and can be under half the real one."]}, "run_times": {"this_calculation": ["r²SCAN relaxation, 3 runs (12 atoms): from 20 s (405 k-points, 5 steps) to 29 s (180 k-points, 14 steps) on 16 vCPUs (AMD EPYC), summing to 78 s."]}}